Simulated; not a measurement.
{"material": "amorphous SiO₂/largely crystalline HfO₂ with an oxide layer of 50% Sm and 50% V", "family": "dipole layers between amorphous silica and largely crystalline hafnia", "design": {"dopant": "Sm", "codopant": "V", "share": 50}, "added_cations_1e14_per_cm2": {"Sm": 3.63, "V": 3.63}, "method": "Learned potentials made this structure. NEP89 quenched the two films, and PET-MAD relaxed them, and then, with every mass set to 25 u, melted the middle of the stack at 5000 K, held it at 3200 K for 4.5 ps, cooled it to 1400 K in 9 ps and then to 100 K, and relaxed it. r²SCAN in our DFT code at 500 eV (PAW, Γ point, dipole correction) then relaxed it for up to 12 steps, towards 0.12 eV/Å. Atoms tagged 0 stayed where the potentials put them, and those tagged 2 moved as one body. The undoped stacks' and crystalline oxides' values were calculated beforehand in our DFT code, with the same PAW files. A threshold shift is the vacuum step of a blank, which is the same stack with a layer of HfO₂, less this stack's. The learned potential is poor for open 4f shells, so it melted Y in place of Sm, and only the DFT relaxation tells the two apart. There Sm is trivalent, with its 4f electrons held in the core, so their levels are left out of the gap.", "check_against_measurements": "This method missed its check: for six elements, differences between mean shifts were 0.32 V off, where 0.25 was allowed and predicting no change gives 0.44. That supports a large change's direction, and not its size. The other quantities are unchecked. No measured shift was compared for Sm. No measured shift was compared for V.", "limits": "There is no silicon channel, gate metal or fixed charge, and the layer was put at the interface by hand. The potentials have no explicit long-range electrostatics. PET-MAD's energies favour large dipoles more than r²SCAN's do, so it probably exaggerates differences between layers. The slab's free faces can set its gap. The melt's height is fixed by an assumed volume for each oxide, which the added thickness mostly repeats.", "note": "This is one small glass. Its step scatters from glass to glass by 0.6 to 1.2 V, depending on the layer, so only the mean of many is a prediction. A state's shares are as our DFT code divides it among the atoms, and another division would give other shares.", "caution": "Some of these results are doubtful; see the notes after them.", "zero_of_the_shifts": "The blank only adds HfO₂ to HfO₂, which should shift nothing, yet its vacuum step lies 0.26 ± 0.05 V from that of the stack with no layer, for an unknown cause. So the zero of these shifts is unsure by about that much, and those from the blank were mostly more negative than the measured ones. This layer's mean shift is negative from the blank and positive from the stack with no layer, so the calculation doesn't show which way it moves a threshold.", "threshold_shift_of_all_cells_V": {"mean": -0.241, "standard_error": 0.066, "cells": 127, "mean_from_the_stack_with_no_layer": 0.026}, "r2SCAN": {"vacuum_step_hafnia_less_silica_eV": -1.459, "slab_gap_eV": 2.507, "highest_filled_state_shares": {"O": 0.95, "Si": 0.0, "Hf": 0.04, "V": 0.0, "Sm": 0.0}, "lowest_empty_state_shares": {"O": 0.28, "Si": 0.0, "Hf": 0.02, "V": 0.69, "Sm": 0.01}, "threshold_shift_V": 0.509, "largest_force_left_eV_per_angstrom": 0.095, "dopants": {"Sm": {"effective_coordination_number": 5.43, "oxygen_bond_angstrom": 2.336, "share_of_its_oxygens_on_Si": 0.32, "share_of_its_oxygens_on_Hf": 0.47}, "V": {"effective_coordination_number": 3.44, "oxygen_bond_angstrom": 1.703, "share_of_its_oxygens_on_Si": 0.07, "share_of_its_oxygens_on_Hf": 0.43}}, "Si_O_Si_bridges": 44, "oxygens_on_one_Si": 8, "O_O_bonds": 0}, "structure_from_the_learned_potentials": {"cell_angstrom": [10.5, 10.5, 30.0], "elements": "O O O O Si O O Si O O O Si O O Si O O Si O O O O O O O O O O Si O Si O Si O O Si O Si O O O O Si O Si O O Si O O Si Si Si O O Si O O O O O Si Si O Si Si O Si Si Si O O O O O O O O O O Hf Hf Hf Hf Hf O Hf O O Hf Hf O O O O O O O O Hf O O O Hf Hf O Hf O O Hf Hf O Hf O O Hf O O O O O O Hf O O Hf Hf Hf O O Hf Hf Hf O Hf O O O O O O O O O O O V V O O O O O O V Sm Sm O Sm O Sm O V O O O O O", "tags": "010000101011000010001100101101100111011101101010101010001111111000110110212121212221211122121222221122121221111222212111122112112111222211111221111111111111111111111111", "positions_angstrom": [[1.927, 1.31, 7.823], [4.261, 5.434, 18.838], [3.949, 4.829, 6.052], [0.362, 1.265, 5.702], [1.901, 1.433, 6.19], [4.692, 8.739, 5.568], [7.418, 5.918, 12.501], [2.369, 4.428, 6.182], [1.222, 2.332, 12.817], [0.579, 6.617, 7.626], [0.454, 9.16, 12.088], [6.645, 6.155, 11.091], [9.398, 4.539, 7.403], [5.057, 4.369, 8.253], [8.849, 8.543, 6.248], [2.846, 0.21, 5.676], [7.595, 7.038, 10.048], [0.757, 1.27, 8.94], [10.086, 7.746, 5.526], [2.122, 8.178, 6.047], [2.834, 3.323, 16.825], [1.01, 6.588, 12.073], [7.41, 8.107, 5.615], [7.438, 3.297, 8.628], [5.2, 2.401, 9.848], [5.612, 6.641, 6.861], [4.655, 7.851, 9.49], [2.541, 6.408, 10.061], [5.364, 5.053, 6.822], [8.455, 3.489, 13.107], [4.735, 2.758, 12.994], [6.166, 9.104, 7.686], [8.04, 3.655, 7.151], [3.368, 3.31, 12.165], [10.34, 7.45, 9.933], [8.855, 7.96, 9.464], [9.86, 1.13, 8.135], [7.439, 4.13, 16.376], [1.815, 5.645, 15.246], [1.177, 2.422, 10.104], [2.357, 2.89, 5.628], [8.803, 9.354, 10.268], [7.31, 4.547, 13.396], [6.804, 4.389, 6.341], [2.123, 2.286, 11.469], [1.598, 4.3, 7.637], [5.315, 1.434, 12.231], [5.981, 8.136, 6.378], [9.504, 0.791, 11.769], [1.528, 5.65, 5.427], [4.719, 1.14, 10.73], [9.491, 1.085, 6.548], [6.031, 3.663, 9.326], [8.904, 10.156, 6.096], [3.611, 9.394, 7.874], [0.962, 7.053, 6.108], [5.813, 3.931, 13.124], [0.288, 5.036, 9.76], [3.022, 8.281, 11.712], [0.704, 10.417, 9.842], [6.437, 4.685, 10.472], [10.1, 10.053, 10.993], [3.809, 7.25, 10.714], [8.875, 8.168, 7.822], [4.966, 9.235, 8.765], [0.256, 5.11, 8.141], [5.097, 6.594, 11.486], [0.932, 6.364, 10.456], [3.306, 9.262, 6.274], [1.583, 8.09, 12.479], [5.216, 10.343, 9.913], [8.444, 2.309, 6.328], [2.544, 6.626, 24.511], [2.585, 0.354, 20.962], [2.54, 1.376, 24.514], [2.178, 8.176, 16.866], [6.042, 9.066, 24.569], [7.746, 3.074, 18.985], [4.289, 1.416, 22.56], [4.166, 0.059, 18.794], [9.542, 5.255, 23.039], [4.292, 2.669, 24.144], [0.793, 7.918, 24.141], [9.492, 4.226, 19.135], [7.791, 7.919, 24.141], [6.276, 0.08, 16.986], [0.735, 6.758, 20.322], [9.601, 5.474, 20.836], [7.791, 1.419, 22.559], [0.792, 2.668, 24.142], [0.871, 1.464, 20.44], [2.543, 9.066, 24.573], [9.552, 0.279, 20.921], [0.794, 4.14, 22.753], [0.788, 1.417, 22.557], [2.542, 3.817, 24.571], [9.541, 6.623, 24.511], [7.789, 6.668, 22.557], [4.196, 2.448, 14.516], [2.493, 9.384, 18.406], [6.04, 6.625, 24.511], [9.542, 3.814, 24.565], [4.622, 2.785, 18.715], [2.544, 0.005, 23.044], [9.461, 9.402, 19.312], [6.042, 1.376, 24.514], [6.042, 5.255, 23.04], [6.101, 4.694, 17.239], [9.486, 8.073, 20.851], [7.705, 6.989, 20.535], [4.276, 1.516, 20.412], [7.792, 9.391, 22.753], [6.042, 0.005, 23.044], [9.543, 9.063, 24.565], [6.043, 3.817, 24.568], [7.827, 1.671, 20.472], [4.29, 6.666, 22.554], [6.645, 7.216, 16.59], [7.827, 0.257, 19.024], [9.68, 2.745, 20.531], [5.976, 5.544, 20.891], [4.292, 4.139, 22.754], [4.292, 7.917, 24.141], [7.726, 8.248, 18.903], [10.44, 7.706, 18.602], [7.792, 2.669, 24.142], [6.056, 9.519, 19.068], [6.081, 4.193, 19.357], [4.292, 9.389, 22.755], [2.545, 5.647, 20.896], [2.608, 4.048, 18.68], [4.181, 6.875, 20.357], [9.544, 0.004, 23.042], [0.796, 9.391, 22.755], [2.542, 5.254, 23.041], [7.792, 4.141, 22.752], [5.971, 0.226, 20.781], [7.833, 5.634, 19.064], [2.544, 2.772, 20.252], [2.466, 8.038, 19.944], [10.335, 7.328, 15.629], [9.542, 1.372, 24.514], [0.791, 6.666, 22.557], [0.881, 5.207, 18.885], [3.113, 1.066, 10.979], [1.899, 8.175, 14.057], [5.249, 6.531, 17.194], [8.025, 0.315, 16.561], [0.737, 2.714, 18.47], [8.776, 9.35, 16.938], [0.813, 10.351, 19.106], [6.016, 2.746, 20.805], [8.878, 4.578, 17.045], [5.901, 8.08, 20.616], [0.693, 1.738, 16.958], [4.932, 1.996, 16.645], [9.607, 1.823, 13.533], [4.234, 6.452, 15.989], [8.776, 7.016, 17.149], [9.594, 1.217, 17.175], [2.245, 3.591, 14.632], [8.26, 0.498, 14.944], [1.481, 7.28, 15.512], [0.515, 2.478, 15.407], [4.702, 7.94, 18.382], [7.049, 2.56, 16.268], [7.384, 4.958, 14.976], [1.915, 0.566, 16.926]]}, "structure_after_r2SCAN": {"cell_angstrom": [10.5, 10.5, 30.0], "elements": "O O O O Si O O Si O O O Si O O Si O O Si O O O O O O O O O O Si O Si O Si O O Si O Si O O O O Si O Si O O Si O O Si Si Si O O Si O O O O O Si Si O Si Si O Si Si Si O O O O O O O O O O Hf Hf Hf Hf Hf O Hf O O Hf Hf O O O O O O O O Hf O O O Hf Hf O Hf O O Hf Hf O Hf O O Hf O O O O O O Hf O O Hf Hf Hf O O Hf Hf Hf O Hf O O O O O O O O O O O V V O O O O O O V Sm Sm O Sm O Sm O V O O O O O", "tags": "010000101011000010001100101101100111011101101010101010001111111000110110212121212221211122121222221122121221111222212111122112112111222211111221111111111111111111111111", "positions_angstrom": [[1.927, 1.31, 7.823], [3.908, 5.473, 18.583], [3.949, 4.829, 6.052], [0.362, 1.265, 5.702], [1.901, 1.433, 6.19], [4.692, 8.739, 5.568], [7.32, 5.981, 12.477], [2.369, 4.428, 6.182], [1.15, 2.352, 12.736], [0.579, 6.617, 7.626], [0.394, 9.192, 12.048], [6.573, 6.174, 11.048], [9.398, 4.539, 7.403], [5.057, 4.369, 8.253], [8.849, 8.543, 6.248], [2.846, 0.21, 5.676], [7.529, 7.05, 10.008], [0.757, 1.27, 8.94], [10.086, 7.746, 5.526], [2.122, 8.178, 6.047], [2.444, 3.395, 16.705], [0.978, 6.599, 12.05], [7.41, 8.107, 5.615], [7.438, 3.297, 8.628], [5.198, 2.38, 9.815], [5.612, 6.641, 6.861], [4.639, 7.841, 9.464], [2.491, 6.422, 10.019], [5.364, 5.053, 6.822], [8.334, 3.555, 13.025], [4.597, 2.813, 12.915], [6.166, 9.104, 7.686], [8.04, 3.655, 7.151], [3.287, 3.367, 12.011], [10.281, 7.428, 9.928], [8.808, 7.951, 9.449], [9.86, 1.13, 8.135], [7.111, 4.018, 16.246], [1.216, 5.777, 15.339], [1.13, 2.444, 10.052], [2.357, 2.89, 5.628], [8.766, 9.348, 10.238], [7.171, 4.589, 13.32], [6.804, 4.389, 6.341], [2.066, 2.303, 11.407], [1.598, 4.3, 7.637], [5.219, 1.469, 12.218], [5.981, 8.136, 6.378], [9.466, 0.854, 11.586], [1.528, 5.65, 5.427], [4.673, 1.145, 10.705], [9.491, 1.085, 6.548], [6.027, 3.653, 9.319], [8.904, 10.156, 6.096], [3.611, 9.394, 7.874], [0.962, 7.053, 6.108], [5.682, 3.975, 13.041], [0.268, 5.025, 9.758], [2.968, 8.304, 11.652], [0.721, 10.386, 9.796], [6.416, 4.682, 10.468], [10.074, 10.065, 10.912], [3.757, 7.26, 10.669], [8.875, 8.168, 7.822], [4.966, 9.235, 8.765], [0.256, 5.11, 8.141], [5.018, 6.576, 11.449], [0.892, 6.364, 10.433], [3.306, 9.262, 6.274], [1.533, 8.123, 12.424], [5.192, 10.327, 9.932], [8.444, 2.309, 6.328], [2.148, 6.618, 24.248], [2.207, 0.293, 20.645], [2.144, 1.369, 24.251], [1.782, 8.277, 16.787], [5.646, 9.058, 24.306], [7.351, 3.06, 18.777], [3.893, 1.408, 22.296], [3.871, 0.152, 18.52], [9.146, 5.247, 22.776], [3.896, 2.662, 23.88], [0.397, 7.91, 23.878], [9.117, 4.2, 18.937], [7.395, 7.911, 23.878], [5.928, -0.054, 16.739], [0.324, 6.768, 20.058], [9.196, 5.477, 20.606], [7.395, 1.411, 22.296], [0.396, 2.66, 23.879], [0.46, 1.446, 20.183], [2.146, 9.059, 24.31], [9.151, 0.252, 20.651], [0.397, 4.132, 22.49], [0.392, 1.41, 22.294], [2.146, 3.81, 24.308], [9.144, 6.615, 24.248], [7.393, 6.661, 22.293], [3.975, 2.542, 14.398], [2.164, 9.483, 18.288], [5.644, 6.617, 24.248], [9.146, 3.806, 24.301], [4.2, 2.846, 18.567], [2.148, -0.003, 22.781], [9.067, 9.382, 19.008], [5.646, 1.368, 24.251], [5.646, 5.247, 22.777], [5.757, 4.642, 17.027], [9.096, 8.077, 20.583], [7.324, 6.985, 20.272], [3.902, 1.539, 20.19], [7.395, 9.384, 22.49], [5.646, -0.003, 22.78], [9.146, 9.055, 24.302], [5.646, 3.809, 24.305], [7.436, 1.645, 20.225], [3.894, 6.658, 22.291], [6.138, 7.215, 16.349], [7.454, 0.281, 18.731], [9.284, 2.723, 20.322], [5.58, 5.557, 20.649], [3.896, 4.132, 22.491], [3.895, 7.909, 23.878], [7.318, 8.23, 18.636], [10.003, 7.635, 18.342], [7.396, 2.662, 23.879], [5.689, 9.504, 18.803], [5.705, 4.192, 19.148], [3.896, 9.382, 22.492], [2.179, 5.596, 20.598], [2.209, 4.085, 18.573], [3.791, 6.897, 20.113], [9.147, -0.003, 22.778], [0.4, 9.383, 22.492], [2.146, 5.247, 22.778], [7.395, 4.133, 22.489], [5.612, 0.224, 20.523], [7.444, 5.614, 18.828], [2.142, 2.752, 20.092], [2.059, 8.039, 19.748], [9.956, 7.701, 15.32], [9.146, 1.365, 24.251], [0.395, 6.658, 22.294], [0.473, 5.201, 18.674], [3.061, 1.077, 10.925], [1.834, 8.191, 14.0], [4.783, 6.485, 16.975], [7.648, 0.306, 16.323], [0.362, 2.697, 18.303], [8.447, 9.381, 16.774], [0.397, 10.354, 18.817], [5.635, 2.75, 20.6], [8.563, 4.442, 16.899], [5.507, 8.086, 20.365], [0.462, 1.78, 16.749], [4.451, 1.832, 16.533], [9.421, 1.78, 13.468], [3.774, 6.3, 15.762], [8.359, 6.952, 16.784], [9.389, 1.172, 16.775], [2.03, 3.84, 14.486], [7.845, 0.386, 14.7], [1.084, 7.447, 15.414], [0.342, 2.585, 15.236], [4.267, 7.967, 18.135], [6.73, 2.449, 16.107], [7.188, 4.973, 14.909], [1.777, 0.669, 16.77]]}, "notes_on_the_results": {"known_limit": "Where our DFT code holds a lanthanide's 4f shell in the core, it uses pslibrary's PAW files with an added f projector. That projector was set by agreement with VASP, so a repeat in VASP isn't wholly independent. "}, "run_times": ["melt and quench of 2 cells with the learned potential PET-MAD, 64 runs (168 atoms): 2,203 to 5,305 s each on 4 vCPUs (AMD EPYC, Intel Xeon).", "r²SCAN relaxation in our DFT code, 128 runs (168 atoms): 153 to 782 s each on 16 vCPUs (AMD EPYC, Intel Xeon).", "HSE06 single point in our DFT code, 4 runs (168 atoms): 536 to 917 s each on 16 vCPUs (AMD EPYC)."]}